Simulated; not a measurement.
{"material": "amorphous SiO₂/largely crystalline HfO₂ with an oxide layer of 75% Ta and 25% Zr", "family": "dipole layers between amorphous silica and largely crystalline hafnia", "design": {"dopant": "Zr", "codopant": "Ta", "share": 75}, "added_cations_1e14_per_cm2": {"Ta": 5.44, "Zr": 1.81}, "method": "Learned potentials made this structure. NEP89 quenched the two films, and PET-MAD relaxed them, and then, with every mass set to 25 u, melted the middle of the stack at 5000 K, held it at 3200 K for 4.5 ps, cooled it to 1400 K in 9 ps and then to 100 K, and relaxed it. r²SCAN at 500 eV (PAW, Γ point, dipole correction) then relaxed it for up to 12 steps, towards 0.12 eV/Å. Atoms tagged 0 stayed where the potentials put them, and those tagged 2 moved as one body. The undoped stacks' and crystalline oxides' values were calculated beforehand in the DFT code, with the same PAW files. A threshold shift is the vacuum step of a blank, which is the same stack with a layer of HfO₂, less this stack's.", "check_against_measurements": "This method missed its check: for six elements, differences between mean shifts were 0.32 V off, where 0.25 was allowed and predicting no change gives 0.44. That supports a large change's direction, and not its size. The other quantities are unchecked. No measured shift was compared for Zr.", "limits": "There is no silicon channel, gate metal or fixed charge, and the layer was put at the interface by hand. The potentials have no explicit long-range electrostatics. PET-MAD's energies favour large dipoles more than r²SCAN's do, so it probably exaggerates differences between layers. The slab's free faces can set its gap. The melt's height is fixed by an assumed volume for each oxide, which the added thickness mostly repeats.", "note": "This is one small glass. Its step scatters from glass to glass by 0.6 to 1.2 V, depending on the layer, so only the mean of many is a prediction. A state's shares are as the DFT code divides it among the atoms, and another division would give other shares.", "zero_of_the_shifts": "The blank only adds HfO₂ to HfO₂, which should shift nothing, yet its vacuum step lies 0.26 ± 0.05 V from that of the stack with no layer, for an unknown cause. So the zero of these shifts is unsure by about that much, and those from the blank were mostly more negative than the measured ones. This layer's mean shift is negative from the blank and positive from the stack with no layer, so the calculation doesn't show which way it moves a threshold.", "threshold_shift_of_all_cells_V": {"mean": -0.092, "standard_error": 0.071, "cells": 126, "mean_from_the_stack_with_no_layer": 0.18}, "r2SCAN": {"vacuum_step_hafnia_less_silica_eV": -1.471, "slab_gap_eV": 4.036, "highest_filled_state_shares": {"Si": 0.0, "O": 0.95, "Hf": 0.03, "Ta": 0.01, "Zr": 0.0}, "lowest_empty_state_shares": {"Si": 0.0, "O": 0.36, "Hf": 0.22, "Ta": 0.42, "Zr": 0.01}, "threshold_shift_V": -0.621, "largest_force_left_eV_per_angstrom": 0.1, "dopants": {"Ta": {"effective_coordination_number": 4.97, "oxygen_bond_angstrom": 1.939, "share_of_its_oxygens_on_Si": 0.07, "share_of_its_oxygens_on_Hf": 0.81}, "Zr": {"effective_coordination_number": 5.04, "oxygen_bond_angstrom": 2.045, "share_of_its_oxygens_on_Si": 0.55, "share_of_its_oxygens_on_Hf": 0.55}}, "Si_O_Si_bridges": 42, "oxygens_on_one_Si": 12, "O_O_bonds": 0}, "structure_from_the_learned_potentials": {"cell_angstrom": [10.5, 10.5, 30.0], "elements": "Si O Si Si Si O O O O Si O O Si O O O O O Si O O Si O O Si Si O Si O Si O O O O Si O O Si O Si O O O Si Si O Si Si Si O Si O O O Si O O O O O O O O Si O O O O O Si O O O Hf Hf Hf Hf Hf Hf O Hf O Hf O O O O O Hf Hf O O O O Hf O O O Hf O O O O O Hf O O O O Hf Hf Hf Hf O O O O O O O O Hf O Hf O O O Hf O O O O Hf O O O O Hf O Hf O O Hf O O O O O O O O O O O Ta Zr O Ta O O Ta Ta Ta Ta O O Zr O O O O", "tags": "111101100011101111100011001001100010010001111001001111000110010000110111121221211111212122211222211112121211212212112211112112211122112222221222111111111111111111111111111", "positions_angstrom": [[0.394, 8.23, 11.118], [0.391, 9.869, 11.168], [8.459, 8.565, 12.245], [2.661, 7.892, 9.481], [8.864, 7.868, 6.534], [10.327, 1.819, 11.988], [1.938, 7.737, 10.958], [5.533, 2.681, 6.871], [7.373, 4.471, 6.231], [2.384, 2.802, 9.087], [5.94, 7.242, 15.214], [9.193, 3.651, 10.37], [4.893, 5.073, 12.033], [10.433, 10.126, 8.762], [3.316, 9.36, 9.394], [8.882, 0.967, 10.074], [10.047, 7.533, 9.909], [3.209, 1.606, 9.817], [8.47, 7.405, 9.584], [9.747, 3.645, 5.582], [7.304, 3.575, 8.675], [9.928, 2.061, 5.963], [7.635, 7.893, 13.393], [3.741, 6.135, 14.649], [4.35, 5.27, 8.991], [6.373, 3.944, 7.382], [4.256, 8.698, 13.671], [0.784, 9.171, 7.75], [3.167, 4.187, 8.872], [4.841, 7.178, 14.045], [0.082, 4.361, 12.36], [6.188, 0.344, 5.853], [8.029, 0.079, 7.698], [1.421, 7.861, 8.436], [10.49, 3.241, 11.206], [2.064, 2.247, 7.624], [4.922, 0.519, 8.205], [6.463, 4.771, 17.288], [10.311, 8.581, 6.613], [8.949, 4.845, 6.364], [3.718, 6.763, 9.071], [0.589, 3.902, 18.722], [9.968, 7.868, 12.405], [8.512, 4.493, 9.219], [4.085, 0.264, 9.593], [1.906, 10.106, 7.067], [2.13, 1.106, 6.49], [9.692, 0.452, 11.409], [5.07, 1.144, 6.705], [5.334, 5.141, 7.723], [2.898, 4.902, 14.013], [8.03, 9.131, 15.985], [4.723, 0.038, 11.104], [7.96, 5.891, 9.809], [7.746, 10.481, 6.092], [3.649, 1.097, 5.907], [9.071, 6.394, 5.859], [5.089, 5.002, 10.421], [5.749, 3.974, 12.842], [9.815, 1.931, 7.592], [0.899, 1.515, 5.492], [0.145, 0.447, 15.272], [9.45, 4.824, 7.921], [9.256, 0.728, 8.53], [8.181, 7.773, 8.019], [7.981, 8.925, 5.652], [3.306, 4.842, 12.421], [8.638, 10.195, 12.394], [8.751, 1.072, 5.375], [0.023, 4.541, 13.965], [7.808, 8.335, 10.746], [1.17, 3.14, 10.106], [1.899, 9.188, 20.175], [7.02, 9.179, 24.196], [7.002, 4.903, 20.481], [8.77, 6.595, 23.097], [5.267, 1.343, 23.094], [5.041, 7.206, 19.18], [5.267, 6.592, 23.098], [5.254, 5.679, 17.858], [6.991, 10.31, 20.458], [5.155, 9.055, 20.199], [10.139, 9.398, 16.635], [5.322, 3.802, 20.833], [1.766, 10.474, 24.565], [5.988, 3.862, 16.041], [0.022, 5.186, 22.618], [0.795, 6.824, 20.286], [0.019, 9.182, 24.197], [1.767, 6.593, 23.101], [0.015, 10.436, 22.613], [3.248, 0.644, 18.61], [1.817, 4.245, 21.024], [3.516, 10.431, 22.61], [0.019, 3.929, 24.198], [7.019, 2.456, 22.807], [1.766, 2.78, 24.622], [5.155, 6.231, 20.984], [9.151, 1.9, 15.593], [7.739, 5.692, 16.733], [1.64, 9.143, 17.024], [8.77, 8.03, 24.624], [7.441, 9.099, 18.717], [5.267, 10.472, 24.567], [9.943, 5.347, 16.963], [0.019, 7.712, 22.806], [5.293, 9.764, 16.973], [8.866, 9.095, 20.885], [8.766, 10.472, 24.571], [3.607, 10.405, 20.544], [8.769, 1.344, 23.096], [3.519, 9.179, 24.195], [8.74, 7.628, 19.528], [1.768, 8.033, 24.625], [5.295, 0.966, 21.005], [8.775, 3.708, 20.44], [7.02, 10.429, 22.611], [3.517, 7.705, 22.809], [1.758, 2.124, 16.967], [6.987, 6.662, 19.393], [7.069, 3.904, 18.579], [0.089, 10.261, 20.458], [0.018, 2.464, 22.804], [1.907, 1.752, 14.898], [8.759, 6.242, 21.084], [7.019, 7.706, 22.808], [8.765, 5.222, 24.568], [10.471, 4.969, 20.459], [8.654, 1.086, 20.812], [9.443, 5.848, 18.751], [5.268, 2.78, 24.621], [3.514, 5.179, 22.615], [8.63, 2.329, 18.945], [1.884, 1.17, 20.903], [7.016, 5.18, 22.613], [3.517, 2.456, 22.807], [5.266, 5.221, 24.571], [3.517, 3.928, 24.198], [8.77, 2.78, 24.624], [1.765, 1.345, 23.093], [2.551, 0.811, 13.115], [5.268, 8.031, 24.621], [7.018, 3.928, 24.196], [1.768, 5.223, 24.577], [9.348, 5.33, 14.744], [5.285, 6.561, 12.593], [3.332, 3.364, 19.16], [6.989, 1.088, 18.782], [7.09, 1.315, 15.933], [9.222, 3.256, 17.072], [0.238, 3.061, 14.691], [9.747, 7.409, 16.277], [3.558, 8.219, 18.124], [9.055, 0.531, 17.324], [3.393, 9.975, 17.153], [7.938, 7.139, 15.209], [1.372, 5.368, 14.31], [3.64, 4.65, 20.575], [8.149, 2.688, 14.073], [10.32, 8.799, 18.682], [7.084, 10.357, 17.151], [1.727, 7.576, 18.766], [4.168, 10.46, 12.932], [1.74, 2.411, 18.775], [5.368, 1.045, 13.721], [3.164, 6.28, 19.57], [6.253, 2.806, 14.39], [1.215, 6.33, 17.518], [0.074, 1.334, 19.164], [3.262, 0.361, 15.542], [3.061, 3.381, 14.596]]}, "structure_after_r2SCAN": {"cell_angstrom": [10.5, 10.5, 30.0], "elements": "Si O Si Si Si O O O O Si O O Si O O O O O Si O O Si O O Si Si O Si O Si O O O O Si O O Si O Si O O O Si Si O Si Si Si O Si O O O Si O O O O O O O O Si O O O O O Si O O O Hf Hf Hf Hf Hf Hf O Hf O Hf O O O O O Hf Hf O O O O Hf O O O Hf O O O O O Hf O O O O Hf Hf Hf Hf O O O O O O O O Hf O Hf O O O Hf O O O O Hf O O O O Hf O Hf O O Hf O O O O O O O O O O O Ta Zr O Ta O O Ta Ta Ta Ta O O Zr O O O O", "tags": "111101100011101111100011001001100010010001111001001111000110010000110111121221211111212122211222211112121211212212112211112112211122112222221222111111111111111111111111111", "positions_angstrom": [[0.4, 8.25, 11.103], [0.417, 9.892, 11.151], [8.462, 8.641, 12.204], [2.666, 7.896, 9.482], [8.864, 7.868, 6.534], [10.382, 1.86, 11.97], [1.934, 7.732, 10.953], [5.533, 2.681, 6.871], [7.373, 4.471, 6.231], [2.384, 2.802, 9.087], [6.083, 7.286, 15.206], [9.175, 3.686, 10.393], [5.0, 5.133, 11.993], [10.433, 10.126, 8.762], [3.315, 9.368, 9.417], [8.906, 1.0, 10.07], [10.05, 7.53, 9.908], [3.204, 1.603, 9.82], [8.473, 7.419, 9.579], [9.747, 3.645, 5.582], [7.304, 3.575, 8.675], [9.928, 2.061, 5.963], [7.62, 8.0, 13.351], [3.861, 6.244, 14.612], [4.35, 5.27, 8.991], [6.373, 3.944, 7.382], [4.417, 8.764, 13.638], [0.784, 9.171, 7.75], [3.167, 4.187, 8.872], [4.999, 7.252, 14.014], [0.21, 4.44, 12.27], [6.188, 0.344, 5.853], [8.029, 0.079, 7.698], [1.421, 7.861, 8.436], [10.504, 3.278, 11.173], [2.064, 2.247, 7.624], [4.922, 0.519, 8.205], [6.654, 4.886, 17.185], [10.311, 8.581, 6.613], [8.949, 4.845, 6.364], [3.718, 6.763, 9.071], [0.78, 4.031, 18.591], [9.958, 7.916, 12.386], [8.504, 4.508, 9.22], [4.1, 0.271, 9.601], [1.906, 10.106, 7.067], [2.13, 1.106, 6.49], [9.736, 0.498, 11.394], [5.07, 1.144, 6.705], [5.334, 5.141, 7.723], [3.022, 5.02, 13.974], [8.213, 9.241, 15.872], [4.801, 0.062, 11.076], [7.954, 5.909, 9.807], [7.746, 10.481, 6.092], [3.649, 1.097, 5.907], [9.071, 6.394, 5.859], [5.146, 5.034, 10.383], [5.868, 4.02, 12.759], [9.815, 1.931, 7.592], [0.899, 1.515, 5.492], [0.34, 0.559, 15.114], [9.45, 4.824, 7.921], [9.256, 0.728, 8.53], [8.181, 7.773, 8.019], [7.981, 8.925, 5.652], [3.416, 4.945, 12.385], [8.675, 10.258, 12.379], [8.751, 1.072, 5.375], [0.156, 4.652, 13.866], [7.823, 8.396, 10.707], [1.141, 3.147, 10.045], [2.118, 9.365, 20.022], [7.233, 9.353, 24.052], [7.212, 5.074, 20.346], [8.983, 6.769, 22.953], [5.48, 1.517, 22.95], [5.262, 7.381, 19.028], [5.481, 6.767, 22.954], [5.435, 5.747, 17.824], [7.204, 10.484, 20.319], [5.354, 9.231, 20.045], [10.34, 9.516, 16.485], [5.521, 3.98, 20.7], [1.98, 10.648, 24.421], [6.193, 3.993, 15.927], [0.236, 5.36, 22.474], [0.946, 7.016, 20.117], [0.232, 9.356, 24.053], [1.981, 6.767, 22.957], [0.228, 10.61, 22.468], [3.461, 0.803, 18.462], [2.035, 4.467, 20.885], [3.73, 10.605, 22.466], [0.232, 4.104, 24.054], [7.233, 2.63, 22.662], [1.979, 2.954, 24.478], [5.37, 6.407, 20.837], [9.347, 2.023, 15.463], [7.922, 5.825, 16.656], [1.83, 9.301, 16.94], [8.983, 8.205, 24.48], [7.647, 9.257, 18.597], [5.481, 10.646, 24.423], [10.147, 5.48, 16.849], [0.233, 7.886, 22.662], [5.504, 9.973, 16.874], [9.079, 9.254, 20.758], [8.98, 10.646, 24.427], [3.827, 10.582, 20.402], [8.983, 1.518, 22.952], [3.732, 9.353, 24.051], [8.964, 7.784, 19.402], [1.981, 8.207, 24.481], [5.512, 1.134, 20.86], [8.991, 3.877, 20.329], [7.234, 10.603, 22.467], [3.731, 7.88, 22.665], [1.964, 2.211, 16.841], [7.201, 6.839, 19.272], [7.29, 4.03, 18.466], [0.294, 10.415, 20.316], [0.231, 2.638, 22.66], [2.078, 1.853, 14.765], [8.971, 6.403, 20.946], [7.233, 7.88, 22.663], [8.979, 5.396, 24.424], [10.681, 5.136, 20.319], [8.875, 1.253, 20.678], [9.63, 5.982, 18.617], [5.482, 2.954, 24.477], [3.728, 5.353, 22.471], [8.851, 2.511, 18.828], [2.101, 1.355, 20.747], [7.229, 5.354, 22.469], [3.731, 2.631, 22.663], [5.48, 5.395, 24.427], [3.73, 4.102, 24.054], [8.983, 2.954, 24.48], [1.979, 1.519, 22.949], [2.707, 0.944, 12.997], [5.482, 8.205, 24.477], [7.232, 4.102, 24.052], [1.981, 5.397, 24.433], [9.475, 5.436, 14.633], [5.424, 6.604, 12.566], [3.504, 3.564, 19.003], [7.23, 1.247, 18.646], [7.302, 1.46, 15.812], [9.423, 3.382, 16.939], [0.414, 3.178, 14.588], [9.936, 7.522, 16.147], [3.785, 8.352, 17.914], [9.28, 0.647, 17.169], [3.598, 10.12, 17.015], [8.091, 7.238, 15.13], [1.49, 5.492, 14.238], [3.855, 4.849, 20.417], [8.346, 2.808, 13.934], [10.513, 8.96, 18.534], [7.308, 10.499, 17.03], [1.931, 7.755, 18.612], [4.315, 10.544, 12.931], [1.95, 2.54, 18.646], [5.581, 1.121, 13.627], [3.362, 6.522, 19.478], [6.455, 2.885, 14.29], [1.415, 6.485, 17.401], [0.28, 1.474, 19.022], [3.466, 0.432, 15.356], [3.195, 3.504, 14.543]]}, "run_times": ["melt and quench of 2 cells with the learned potential PET-MAD, 64 runs (171 atoms): 2,105 to 7,622 s each on 4 vCPUs (AMD EPYC, Intel Xeon).", "r²SCAN relaxation, 127 runs (171 atoms): 131 to 678 s each on 16 vCPUs (AMD EPYC, Intel Xeon).", "HSE06 single point, 4 runs (171 atoms): 549 to 724 s each on 16 vCPUs (AMD EPYC)."]}